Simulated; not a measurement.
{"formula": "Co2Se3", "space_group": "P-31c", "property": "magnetocrystalline anisotropy and orbital moments", "method": {"name": "r²SCAN with spin–orbit coupling, in the projected form, by second variation, summed by tetrahedra", "program": "dft", "known_error": "On 20 ferromagnetic metals in our tests, given their measured structures and orders, it had the measured easy direction for 16 and the anisotropy constant within a factor of two for 10, but another order can reverse its sign. r²SCAN has no unique form for spins that can tilt. On 60 random magnets with small cells, in the DFT code but with smearing, older PAW data and coarser k-meshes, the spin–orbit part in its multicollinear form, which we trust less, differed from the projected form's by a median of 21%, and had the other sign for 6. In the projected form, second variation came within 10% of self-consistent runs for 56 of the 58 of those that had both."}, "notes": ["The anisotropy is for 0 K, and includes the dipolar energy. We haven't tested the orbital moments against measurements.", "The remaining notes are on the crystal's structure and ground state.", "Without a U, r²SCAN can turn an insulating sulfide or selenide with moments into a metal, as r²SCAN did GaV₄S₈ in our tests, though most such metals had no gap in HSE06 either.", "r²SCAN can give a metal moments that are too large, or that the real one lacks, and can choose the wrong order."], "values": {"anisotropy_constant_MJ_per_m3": 0.59, "anisotropy_energy_meV_per_magnetic_atom": 0.64, "easy_axis": "c", "direction_is_clear_of_the_k_point_error": true, "orbital_moments_μB": {"spins along c": {"Co2": 0.082, "Co3": 0.009}, "spins along [1 −1 0]": {"Co2": 0.086, "Co3": 0.017}}}, "structure": {"cell": {"a": 6.159, "c": 10.532}, "sites": [["Co", "2b", 0, 0, 0], ["Co", "2c", "1/3", "2/3", 0.25], ["Co", "4f", "1/3", "2/3", 0.5051], ["Se", "12i", 0.0028, 0.3338, 0.1151]], "relaxed_in": "r²SCAN", "starting_structure": "a calculated one from the Open Quantum Materials Database"}, "ground_state": {"method": "r²SCAN", "program": "dft", "energy_above_hull_meV_per_atom": 15, "magnetic_order": "antiferromagnetic"}, "notes_on_the_results": {"notes": ["In the calculated order, spins are parallel out to 6.16 Å, and opposed in all of the Co2–Co2 pairs at 6.35 Å and in all at 8.85 Å. An element's sites are numbered as they come in the structure. The real crystal's pattern can be another.", "Spin–orbit coupling is added to the collinear state by second variation. In r²SCAN the spin moments within atomic spheres are Co2 ±2.01, Co3 ±0.16 μB.", "The easy axis is c. Spins at right angles to it, along [1 −1 0], cost 0.64 meV per magnetic atom more, so K = 0.59 MJ/m³, to within about 0.07 from the k-points and how they are summed.", "In meV per magnetic atom, the energy along [1 −1 0] less that along c is made of +0.62 from spin–orbit coupling in second variation with smearing, +0.03 from removing the smearing and −0.01 from the dipolar fields between the atoms (without a sample's shape). Half the change in each element's spin–orbit energy is Co +0.11, Se +0.36. That splits what two elements cause together equally between them, and would add up to the first part if second order were exact.", "Orbital moments are means over a site's atoms, projected on orthogonalised (Löwdin) atomic orbitals, in second variation, and positive where parallel to the atom's spin.", "The dipolar part is summed over the spin density of the run without spin–orbit coupling. It leaves out each atom's field on itself, taking an atom to be all the points that lie nearest to it.", "In its projected form, r²SCAN sees the spin density only along the direction that is being tested, so a tilt of the spins away from that direction has no exchange field.", "The finest k-mesh has 3,888 points. The directions' energies are summed on it by tetrahedra, which have no smearing but converge more slowly with the k-mesh. The density, the spin and orbital moments and the elements' shares have a Gaussian smearing of 0.1 eV. The PAW data and the cutoff, of 561 eV, are the defaults of the DFT code."]}, "run_times": {"this_property": ["r²SCAN single point (20 atoms, 144 k-points, spin-polarised): 52 s on 8 vCPUs (Intel Xeon).", "NumPy and SciPy, dipolar sum over the spin density: 11 s on 8 vCPUs (Intel Xeon).", "r²SCAN single point with force-theorem magnetic anisotropy, continued from the converged state, 2 runs (20 atoms, 144 k-points, spin-polarised): 8.5 min (1,152-point k-mesh for the non-self-consistent bands) and 20 min (3,888-point k-mesh for the non-self-consistent bands) on 8 vCPUs (Intel Xeon).", "Together these used 4.0 vCPU-hours."]}}